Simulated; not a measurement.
{"formula": "TeAt3", "space_group": "C2/m", "property": "spin–orbit splittings at the band edges", "method": {"name": "r²SCAN with spin–orbit coupling", "program": "dft", "known_error": "In our tests on 11 semiconductors with no atom heavier than tellurium, r²SCAN's split-off energies were typically 5% under the measured ones (in Carrier and Wei, arXiv:cond-mat/0403409), while its gaps are usually too narrow, and its spin splittings have had only one test against measurement (Sakano et al., arXiv:1205.3005)."}, "notes": ["The bands, and so the gap, were made self-consistent with spin–orbit coupling, with no atom moved.", "The crystal has an inversion, which with time reversal keeps every level twofold, so no band's spins are split.", "Coordinates of k are in the reciprocal axes of the conventional cell.", "The remaining notes are on the crystal's structure and ground state.", "Nearly all the compounds of At from which the hull is built are copies of like elements' compounds, so a missing competing phase is likelier than usual.", "Spin–orbit coupling, left out unless a result names it, is strong in At. In our r²SCAN tests it raised four astatides' formation energies by 0.2 eV per At atom, lowered KAtF₄'s by as much, and narrowed the astatides' gaps by up to 0.9 eV.", "The ground state's two gaps alone don't show whether spin–orbit coupling has inverted the bands.", "Without spin–orbit coupling, a narrow gap in r²SCAN+rVV10 of a compound of Sb, Te, Hg or Tl can be too wide as well as too narrow.", "With spin–orbit coupling a gap in r²SCAN+rVV10 is usually too narrow, unless the bands are inverted, so it needn't be nearer the real one than the gap without."], "caution": "Some of these results are doubtful; see the notes after them.", "structure": {"cell": {"a": 16.142, "b": 10.073, "c": 4.632, "beta": 99.56}, "sites": [["Te", "4i", 0.0857, 0, 0.1295], ["At", "4i", 0.3111, 0, 0.4806], ["At", "8j", 0.1254, 0.2386, 0.8135]], "relaxed_in": "r²SCAN+rVV10", "starting_structure": "a guess, made by putting other elements into another crystal's structure, with its cell estimated from like compounds, by learned potentials and a fit to DFT's volumes"}, "values": {"r²SCAN_gap_without_the_coupling_eV": 1.02, "r²SCAN_gap_with_the_coupling_eV": 0.77, "valence_top_at": "near k = (0.66, 0.36, −0.36)", "conduction_bottom_at": "near k = (0.33, 0, −0.13)", "valence_spin_splitting_meV": 0, "valence_spin_splitting_coefficient_α_eV_Å": 0, "conduction_spin_splitting_meV": 0, "conduction_spin_splitting_coefficient_α_eV_Å": 0}, "ground_state": {"method": "r²SCAN+rVV10", "program": "dft", "energy_above_hull_meV_per_atom": 0, "magnetic_order": "none"}, "notes_on_the_results": {"notes": ["In so narrow a gap the coupling may have inverted the bands, which this calculation doesn't check.", "Without the coupling, neither edge is a threefold level that lies clear of the other bands, so no split-off energy is given.", "The remaining notes are on the crystal's structure and ground state.", "The crystal's relaxation began in space group Cm with 8 atoms in the primitive cell, and ended within 0.03 Å of the higher symmetry of space group C2/m."]}, "run_times": {"this_property": ["r²SCAN single point, 2 runs (8 atoms): 8 s (32 k-points) and 18 s (112 k-points) on 4 vCPUs (AMD EPYC).", "r²SCAN single point with band energies (8 atoms, 32 k-points, bands at 80 k-points): 24 s on 16 vCPUs (Intel Xeon).", "r²SCAN single point with band energies, 2 runs (8 atoms, 32 k-points): 12 s (bands at 10 k-points) and 17 s (bands at 35 k-points) on 4 vCPUs (AMD EPYC).", "r²SCAN+SOC single point with band energies (8 atoms, 32 k-points, with a search for the band edges over many further k-points): 17 min on 16 vCPUs (Intel Xeon).", "Together these used 4.8 vCPU-hours."]}}